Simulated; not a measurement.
{"film": "amorphous InGaZnO₄", "defect": "one added H", "series": "Added H atoms in amorphous InGaZnO₄, from site to site", "method": "Plane-wave PAW DFT in our DFT code, at the one k-point (¼, ¼, ¼) and at the film's own fixed lattice. r²SCAN found the structures, with the middle of a smooth cutoff at 330 eV in the searches and then at 540 eV. HSE06, DD-PBE0 and HISS are single points at those structures, at 510 eV. DD-PBE0 has 1/ε∞ = 0.276 of exact exchange, by the film's calculated ε∞, and HISS is a double range-separated hybrid. An even number of electrons was relaxed without spin, and then tested for a lower magnetic state in r²SCAN, but in the hybrids only at saddles with a narrow gap. \"HSE06, relaxed\" is no single point, but has each structure converged again in HSE06. At each charge DFT relaxed starting structures about the site, and for a full shell that stayed there a learned potential proposed more. The lowest form at the site was taken, which needn't be the lowest in the cell. Where hops were searched, it then settled, step by step, into any lower minimum that it reaches with its electrons kept, either over less than 0.2 eV or, if that minimum is no hop away, by a way no higher than its lowest hop. Values are for the settled form unless they say otherwise. H was searched throughout one sphere, of radius 3.5 Å about an O, so its forms lie at different places. At +1 it's a hydroxyl. At −1 it was searched as H⁻ on metal, and separately as a hydroxyl beside two electrons that metals trap within 4.2 Å of the H, and a level takes the lower of those in each method unless it says otherwise. That second search mostly began by drawing two metals together as the O between them made way. It had no learned potential, hops or settling, so how fast its form arises is unknown, and charge 0 wasn't started from it. A hop moves an O or H by over 1.5 Å to another site, or changes what an H is bonded to. It keeps any trapped electrons at every minimum and saddle on its way, and in r²SCAN has a barrier back of at least 0.15 eV. Its barrier is r²SCAN's highest saddle over the start, with no zero-point energy or correction for images. Where it has several, those within 0.1 eV of that one were tested too, and some lower ones, as where its prefactor is large. Its rate adds the waiting time over any of them that lengthens the wait by a quarter or more in some method. An untested one may still be the slowest. A rate is along that one way, and counts no time in any minimum but the start. A hop's end may fall further. A single hop may be undone, so these aren't the activation energies of diffusion. Climbing-image nudged elastic bands (NEBs) ran towards the likeliest neighbouring minima. A saddle was sought at each hump, and any that converged was relaxed down both sides, until saddles, or NEBs with no hump, joined the two ends, or a few rounds had run. The lowest hops found are given, with each sort of end in turn. Rates are from harmonic transition-state theory with quantum modes and no thermal expansion, times Skodje and Truhlar's tunnelling factor for a parabolic barrier. A prefactor is one saddle's rate divided by exp(−barrier/kT), so it includes the zero-point energy, which the barrier leaves out. Every method's rate has r²SCAN's prefactor, in which any other mode within 15 cm⁻¹ of zero counts as 15. The modes are the whole cell's, at the lower cutoff. Structures and charges are r²SCAN's. In, Ga and Zn count as bonded to O within 2.65, 2.35 and 2.5 Å, and to H within 2.45, 2.2 and 2.25. A bond to O is broken or made if it passes that by 0.15 Å on both sides. Coordinates are in Å from the O, the vacant site, the H or the middle of two H.", "film's_making": "The film is modelled by 8 cubic, periodic and stoichiometric cells of 168 atoms, with no surface and no hydrogen of their own. A learned potential cooled each from a melt, at 10 K/ps from 1,900 to 700 K, at no pressure. r²SCAN relaxed the cells to zero pressure, though a cube keeps a shear stress of about 1 GPa, and aged them: it put a vacancy (neutral, and +2) or a proton at each O, or a hydride beside each metal atom, relaxed, undid that and relaxed again, and kept any form that was over 0.04 eV lower with no O–O or metal–metal bond. A wider search can still find lower ones. A sputtered or ALD film isn't made so, and its structure may differ.", "known_errors": "At 34 sites r²SCAN's search was repeated with twice the effort and another seed. Of their 50 lowest barriers, 37 stayed within 0.05 eV. The rest moved by a median of 24%, and three several-fold, mostly as the defect began in another form. At the full cutoff and with opposite finite differences, 12 hops' r²SCAN prefactors moved by 0.08 of a decade (root mean square; 20%), but the harmonic approximation itself wasn't tested. Converged again in cells eight times as large, in r²SCAN at the lower cutoff, 61 barriers moved by 0.10 eV (root mean square; 12% of their mean), and most where the defect rearranges the film widely. Nine more had saddles whose filled level lay over r²SCAN's conduction edge or within 0.3 eV of it, and at least four of those ionised. Even with their electrons kept at the defect, the nine fell by 25% on average (17% in HSE06 at those structures), and two by over 75%. At the same structures, 31 r²SCAN barriers differed in VASP by 0.05 eV (root mean square; 6%). Against the RPA at the same structures, 36 barriers of defects with H were on average 12% lower in r²SCAN, and 7 to 8% in HSE06 and DD-PBE0, while HISS's scattered by 12%. For 24 of bare vacancies, the root mean square difference was 5% in HSE06 and DD-PBE0, 10% in r²SCAN and 14% in HISS. ", "lab_check": "We found no measurement of single hops in a film, or of H⁻'s, so only H⁺'s long-range diffusion was tested. For H⁺ in crystalline In₂O₃, HSE06's diffusivity at 450 °C was 6 times the measured one, within our bar of 30 times, but its activation energy was 44% (0.21 eV) too high, which misses our bar of 25%. In amorphous InGaZnO₄, HSE06's diffusivity (a geometric mean of eight cells) was off from four measured ones by a factor of 12 (from the logarithms' root mean square), within the bar of 30, being about 12 times too low at 100 °C and 19 times too high at 400. Its activation energy was 54% (0.44 eV) over the slope through those four, which misses the bar of 25%, and the other methods' were 46 to 68% over. The search was widened after the first comparison, in which HSE06 had a factor of 14 and 61%. The four are from one study, by way of a later paper's figure, of films rich in H whose ratio we took to be 1:1:1, and don't lie on one line: deuterium's slope up to 200 °C is 0.89 eV, and H's from 300 °C is 1.29. In crystalline ZnO, where we set no bar as measured slopes disagree, HSE06's diffusivity at 300 °C was about 85 times two measured ones, which traps may lower. Models of films' anneals and transistors' drift that were built on like calculations have missed their tests against measurements.", "cell": {"atoms": "In24 Ga24 Zn24 O96", "side_Å": 12.96, "film's_density_g/cm³": 5.84}, "site": "cell 4, site 136, an O that was chosen at random, apart from its cell's others", "charges": [{"charge": "+1", "start": {"hydrogen_is": "a hydroxyl", "hydrogen": [{"nearest_O_Å": 0.97, "next_O_Å": 2.42, "between_those_O_Å": 2.9, "nearest_O's_metals": "In at 2.24 Å (6 O), In at 2.31 Å (6 O), In at 2.37 Å (6 O)", "Bader_charge_e": 0.58}]}, "search": "15 relaxations at neighbouring places, 37 NEBs and 53 saddles, after pooling with another search in this cell", "hops": [{"hop": "the proton moves to another O", "saddles_on_the_way": 2, "H_moves_Å": [1.79], "film's_change": {"furthest_move": "Zn by 1.33 Å", "move_over_0.5_Å": "1 Zn, 6 O and 2 Ga", "bonds_broken": "1 In–O, 1 Ga–O and 1 Zn–O", "bonds_made": "1 In–O, 2 Ga–O and 2 Zn–O"}, "saddle": {"its_unstable_mode_moves_most": "H", "hydrogen": [{"nearest_O_Å": 1.23, "next_O_Å": 1.25, "between_those_O_Å": 2.43, "nearest_O's_metals": "In at 2.10 Å (5 O), In at 2.14 Å (5 O), In at 2.41 Å (6 O)", "Bader_charge_e": 0.6}], "atoms_within_3.5_Å_of_the_moving_H_xyz": "H 0.00 0.00 0.00; O 0.50 -0.21 1.10; O -0.04 0.23 -1.23; In 2.13 -0.30 -0.68; O 1.05 -2.27 -0.58; In 0.05 2.43 -1.13; O 2.03 1.74 -0.50; In 0.46 1.56 2.25; In -0.28 -1.67 -2.21; In 0.67 -2.30 1.51; O -0.65 2.66 0.79; O -2.22 -1.87 -1.53; O -1.36 -2.65 1.78", "imaginary_wavenumber_cm⁻¹": 1101}, "end": {"hydrogen_is": "a hydroxyl", "hydrogen": [{"nearest_O_Å": 0.97, "next_O_Å": 2.75, "between_those_O_Å": 3.03, "nearest_O's_metals": "In at 2.18 Å (5 O), In at 2.23 Å (6 O), In at 2.52 Å (6 O)", "Bader_charge_e": 0.57}]}, "end_over_the_start_eV": {"r²SCAN": 0.09, "HSE06": 0.21, "DD-PBE0": 0.24, "HISS": 0.45, "HSE06, relaxed": 0.21}, "barrier_eV": {"r²SCAN": 0.64, "HSE06": 0.72, "DD-PBE0": 0.76, "HISS": 0.94, "HSE06, relaxed": 0.72}, "barrier's_range_across_methods": {"eV": 0.3, "percent_of_their_mean": 39}, "zero-point_change_eV": -0.12, "rates": {"100 °C": {"prefactor_THz": 28.0, "log10_of_the_rate_per_second": {"r²SCAN": 4.8, "HSE06": 3.7, "DD-PBE0": 3.2, "HISS": 0.8, "HSE06, relaxed": 3.7}, "range_in_decades": 4.0, "H's_rate_over_D's": 5.8}, "250 °C": {"prefactor_THz": 5.8, "log10_of_the_rate_per_second": {"r²SCAN": 6.6, "HSE06": 5.8, "DD-PBE0": 5.5, "HISS": 3.7, "HSE06, relaxed": 5.8}, "range_in_decades": 2.8, "H's_rate_over_D's": 3.3}, "400 °C": {"prefactor_THz": 2.7, "log10_of_the_rate_per_second": {"r²SCAN": 7.6, "HSE06": 7.0, "DD-PBE0": 6.8, "HISS": 5.4, "HSE06, relaxed": 7.1}, "range_in_decades": 2.2, "H's_rate_over_D's": 2.5}}}, {"hop": "the proton moves to another O", "saddles_on_the_way": 2, "H_moves_Å": [1.34], "film's_change": {"furthest_move": "Zn by 1.37 Å", "move_over_0.5_Å": "1 Zn, 5 O and 2 Ga", "bonds_broken": "1 Ga–O and 1 Zn–O", "bonds_made": "1 In–O, 2 Ga–O and 1 Zn–O"}, "saddle": {"its_unstable_mode_moves_most": "H", "hydrogen": [{"nearest_O_Å": 1.201, "next_O_Å": 1.31, "between_those_O_Å": 2.44, "nearest_O's_metals": "In at 2.10 Å (5 O), In at 2.21 Å (6 O), In at 2.36 Å (7 O)", "Bader_charge_e": 0.6}], "atoms_within_3.5_Å_of_the_moving_H_xyz": "H 0.00 0.00 0.00; O -0.66 -1.00 -0.03; O 0.94 0.78 -0.46; In 1.33 -1.23 -1.28; O -0.22 -0.36 -2.57; In -2.16 -0.30 -1.49; O -1.55 1.74 -1.40; Ga 0.25 1.57 -2.34; O 2.23 -1.84 0.72; In -1.10 -2.56 1.32; In 1.28 2.88 0.21; O -1.93 1.79 1.80; Ga -1.95 2.65 0.10; O 2.10 0.15 2.61; In 3.30 0.07 0.82", "imaginary_wavenumber_cm⁻¹": 1164}, "end": {"hydrogen_is": "a hydroxyl", "hydrogen": [{"nearest_O_Å": 0.973, "next_O_Å": 2.58, "between_those_O_Å": 2.97, "nearest_O's_metals": "In at 2.16 Å (6 O), In at 2.27 Å (5 O), In at 2.33 Å (6 O)", "Bader_charge_e": 0.6}]}, "end_over_the_start_eV": {"r²SCAN": 0.39, "HSE06": 0.52, "DD-PBE0": 0.55, "HISS": 0.76, "HSE06, relaxed": 0.52}, "barrier_eV": {"r²SCAN": 0.86, "HSE06": 1.01, "DD-PBE0": 1.06, "HISS": 1.35, "HSE06, relaxed": 1.01}, "barrier's_range_across_methods": {"eV": 0.49, "percent_of_their_mean": 46}, "zero-point_change_eV": -0.16, "rates": {"100 °C": {"prefactor_THz": 140.0, "log10_of_the_rate_per_second": {"r²SCAN": 2.5, "HSE06": 0.5, "DD-PBE0": -0.2, "HISS": -4.1, "HSE06, relaxed": 0.5}, "range_in_decades": 6.6, "H's_rate_over_D's": 6.2}, "250 °C": {"prefactor_THz": 22.0, "log10_of_the_rate_per_second": {"r²SCAN": 5.0, "HSE06": 3.6, "DD-PBE0": 3.1, "HISS": 0.4, "HSE06, relaxed": 3.6}, "range_in_decades": 4.7, "H's_rate_over_D's": 3.4}, "400 °C": {"prefactor_THz": 9.2, "log10_of_the_rate_per_second": {"r²SCAN": 6.5, "HSE06": 5.4, "DD-PBE0": 5.0, "HISS": 2.9, "HSE06, relaxed": 5.4}, "range_in_decades": 3.6, "H's_rate_over_D's": 2.6}}}, {"hop": "the proton moves to another O", "saddles_on_the_way": 3, "at_the_highest": "H turns on its O", "H_moves_Å": [3.33], "film's_change": {"furthest_move": "Zn by 1.26 Å", "move_over_0.5_Å": "1 Zn, 6 O and 2 Ga", "bonds_broken": "1 In–O, 2 Ga–O and 1 Zn–O", "bonds_made": "1 In–O, 2 Ga–O and 1 Zn–O"}, "saddle": {"its_unstable_mode_moves_most": "H", "hydrogen": [{"nearest_O_Å": 0.963, "next_O_Å": 1.93, "between_those_O_Å": 2.71, "nearest_O's_metals": "In at 2.18 Å (5 O), Ga at 2.23 Å (6 O), In at 2.37 Å (6 O)", "Bader_charge_e": 0.55}], "atoms_within_3.5_Å_of_the_moving_H_xyz": "H 0.00 0.00 0.00; O -0.70 -0.06 -0.66; O 1.51 1.15 0.36; In -0.39 2.20 -0.05; In 1.96 -0.88 0.63; O 0.59 -0.75 2.31; In -0.69 -2.19 -1.14; O 0.64 -2.69 0.49; O -0.97 2.13 1.91; O 2.28 -1.42 -1.41; Ga -1.35 0.69 -2.66; O -0.73 2.42 -2.11; In 0.17 0.99 3.32", "imaginary_wavenumber_cm⁻¹": 636}, "end": {"hydrogen_is": "a hydroxyl", "hydrogen": [{"nearest_O_Å": 1.015, "next_O_Å": 1.62, "between_those_O_Å": 2.6, "nearest_O's_metals": "Zn at 1.95 Å (4 O), In at 2.15 Å (6 O)", "Bader_charge_e": 0.61}]}, "end_over_the_start_eV": {"r²SCAN": 0.87, "HSE06": 0.87, "DD-PBE0": 0.88, "HISS": 0.94, "HSE06, relaxed": 0.87}, "barrier_eV": {"r²SCAN": 1.02, "HSE06": 1.09, "DD-PBE0": 1.1, "HISS": 1.26, "HSE06, relaxed": 1.09}, "barrier's_range_across_methods": {"eV": 0.24, "percent_of_their_mean": 21}, "zero-point_change_eV": -0.03, "rates": {"100 °C": {"prefactor_THz": 0.83, "log10_of_the_rate_per_second": {"r²SCAN": -1.8, "HSE06": -2.7, "DD-PBE0": -3.0, "HISS": -5.1, "HSE06, relaxed": -2.7}, "range_in_decades": 3.2, "H's_rate_over_D's": 1.6}, "250 °C": {"prefactor_THz": 0.61, "log10_of_the_rate_per_second": {"r²SCAN": 2.0, "HSE06": 1.3, "DD-PBE0": 1.2, "HISS": -0.3, "HSE06, relaxed": 1.3}, "range_in_decades": 2.3, "H's_rate_over_D's": 1.5}, "400 °C": {"prefactor_THz": 0.54, "log10_of_the_rate_per_second": {"r²SCAN": 4.1, "HSE06": 3.6, "DD-PBE0": 3.5, "HISS": 2.3, "HSE06, relaxed": 3.6}, "range_in_decades": 1.8, "H's_rate_over_D's": 1.4}}}]}, {"charge": "−1", "start": {"hydrogen_is": "H on metal", "hydrogen": [{"nearest_O_Å": 2.449, "its_metals": "In at 1.79 Å (5 O), In at 1.79 Å (5 O)", "Bader_charge_e": -0.43}]}, "search": "22 relaxations at neighbouring places, 11 NEBs and 19 saddles", "ionising": "It can give electrons to the conduction band, as it becomes a hydroxyl. In r²SCAN the lowest such way found has its top 0.62 eV over the start. That is only an upper bound, and has no rate, since the band lies well over its true edge at this k-point. That way is lower than any hop that was found at this charge, so in r²SCAN it would probably ionise first.", "hops": [{"hop": "H moves among the metals", "saddles_on_the_way": 1, "H_moves_Å": [3.22], "film's_change": {"furthest_move": "O by 0.64 Å", "move_over_0.5_Å": "3 O", "bonds_made": "1 In–O"}, "saddle": {"its_unstable_mode_moves_most": "H", "hydrogen": [{"nearest_O_Å": 2.153, "its_metals": "In at 1.70 Å (4 O)", "Bader_charge_e": -0.35}], "atoms_within_3.5_Å_of_the_moving_H_xyz": "H 0.00 0.00 0.00; In -0.29 0.90 1.41; O 1.20 -1.60 0.80; Ga 1.47 -1.35 -1.11; O 1.05 0.32 -2.09; O -1.51 1.80 -0.44; O -0.27 -2.09 -1.44; In -0.85 1.04 -2.27; In -0.72 -2.50 0.64; In 2.29 1.69 -1.09; O 1.12 0.14 2.94; O -2.63 -1.78 0.11; O -2.15 0.79 2.26; O 3.16 -0.33 -0.82; O 0.11 2.94 1.56; O 2.86 1.55 1.03", "imaginary_wavenumber_cm⁻¹": 342}, "end": {"hydrogen_is": "H on metal", "hydrogen": [{"nearest_O_Å": 2.422, "its_metals": "In at 1.91 Å (5 O), In at 1.92 Å (5 O)", "Bader_charge_e": -0.47}]}, "end_over_the_start_eV": {"r²SCAN": 0.31, "HSE06": 0.32, "DD-PBE0": 0.32, "HISS": 0.36, "HSE06, relaxed": 0.34}, "barrier_eV": {"r²SCAN": 0.9, "HSE06": 0.82, "DD-PBE0": 0.81, "HISS": 0.74, "HSE06, relaxed": 0.84}, "barrier's_range_across_methods": {"eV": 0.15, "percent_of_their_mean": 19}, "zero-point_change_eV": -0.01, "rates": {"100 °C": {"prefactor_THz": 11.0, "log10_of_the_rate_per_second": {"r²SCAN": 1.0, "HSE06": 2.0, "DD-PBE0": 2.2, "HISS": 3.0, "HSE06, relaxed": 1.8}, "range_in_decades": 2.1, "H's_rate_over_D's": 1.5}, "250 °C": {"prefactor_THz": 12.0, "log10_of_the_rate_per_second": {"r²SCAN": 4.4, "HSE06": 5.2, "DD-PBE0": 5.3, "HISS": 5.9, "HSE06, relaxed": 5.0}, "range_in_decades": 1.5, "H's_rate_over_D's": 1.4}, "400 °C": {"prefactor_THz": 12.0, "log10_of_the_rate_per_second": {"r²SCAN": 6.3, "HSE06": 6.9, "DD-PBE0": 7.0, "HISS": 7.5, "HSE06, relaxed": 6.8}, "range_in_decades": 1.1, "H's_rate_over_D's": 1.4}}}, {"hop": "H moves among the metals", "saddles_on_the_way": 1, "H_moves_Å": [3.4], "film's_change": {"furthest_move": "O by 1.71 Å", "move_over_0.5_Å": "5 O and 1 Zn", "bonds_broken": "2 In–O and 1 Zn–O", "bonds_made": "2 In–O and 1 Zn–O"}, "saddle": {"its_unstable_mode_moves_most": "H", "hydrogen": [{"nearest_O_Å": 1.856, "its_metals": "In at 1.70 Å (4 O), In at 2.12 Å (4 O)", "Bader_charge_e": -0.28}], "atoms_within_3.5_Å_of_the_moving_H_xyz": "H 0.00 0.00 0.00; In 1.07 0.57 1.18; O -0.25 -1.59 -0.92; In -1.98 -0.52 -0.57; O -0.22 2.31 0.69; O 1.81 -1.68 1.00; O -1.67 1.03 -1.91; Ga 0.19 -2.72 0.60; O -2.43 0.15 1.42; In -0.13 2.41 -1.47; O 2.42 0.74 -1.65; Ga -1.97 2.17 1.74; O 2.90 1.54 0.96; O -0.41 -2.35 2.52", "imaginary_wavenumber_cm⁻¹": 303}, "end": {"hydrogen_is": "H on metal", "hydrogen": [{"nearest_O_Å": 2.409, "its_metals": "In at 1.85 Å (5 O), In at 2.03 Å (5 O)", "Bader_charge_e": -0.46}]}, "end_over_the_start_eV": {"r²SCAN": -0.23, "HSE06": -0.24, "DD-PBE0": -0.25, "HISS": -0.28, "HSE06, relaxed": -0.22}, "barrier_eV": {"r²SCAN": 1.26, "HSE06": 1.22, "DD-PBE0": 1.23, "HISS": 1.23, "HSE06, relaxed": 1.25}, "barrier's_range_across_methods": {"eV": 0.04, "percent_of_their_mean": 3}, "zero-point_change_eV": -0.04, "rates": {"100 °C": {"prefactor_THz": 65.0, "log10_of_the_rate_per_second": {"r²SCAN": -3.2, "HSE06": -2.7, "DD-PBE0": -2.8, "HISS": -2.8, "HSE06, relaxed": -3.1}, "range_in_decades": 0.5, "H's_rate_over_D's": 1.7}, "250 °C": {"prefactor_THz": 58.0, "log10_of_the_rate_per_second": {"r²SCAN": 1.6, "HSE06": 2.0, "DD-PBE0": 1.9, "HISS": 1.9, "HSE06, relaxed": 1.7}, "range_in_decades": 0.4, "H's_rate_over_D's": 1.5}, "400 °C": {"prefactor_THz": 55.0, "log10_of_the_rate_per_second": {"r²SCAN": 4.3, "HSE06": 4.6, "DD-PBE0": 4.5, "HISS": 4.5, "HSE06, relaxed": 4.4}, "range_in_decades": 0.3, "H's_rate_over_D's": 1.4}}}]}], "note_on_the_runs": "A run of rough relaxations has up to four, with the time of all and the steps of the longest.", "run_times": ["rough r²SCAN relaxations of a search, in our DFT code (169 atoms): 337 s on 4 vCPUs (AMD EPYC).", "rough r²SCAN relaxations of a search, in our DFT code, 9 runs (169 atoms): 157 to 498 s each on 8 vCPUs (AMD EPYC).", "rough r²SCAN bands, with their saddles and descents, in our DFT code, 48 runs (169 atoms): 246 to 2,148 s each on 8 vCPUs (AMD EPYC, AMD EPYC 9755, Intel Xeon).", "a rough r²SCAN saddle and its descents, in our DFT code (169 atoms): 521 s on 4 vCPUs (AMD EPYC 9755).", "r²SCAN saddle search and single point, in our DFT code, 6 runs (169 atoms): 254 to 361 s each on 8 vCPUs (AMD EPYC, AMD EPYC 9755).", "single points in HSE06, DD-PBE0, HISS, with the search for lower states, in our DFT code, 8 runs (169 atoms): 37 to 54 s each on one H200.", "HSE06 saddle search and single point, in our DFT code, 4 runs (169 atoms): 25 to 28 s each on one H200.", "r²SCAN relaxation and single point, in our DFT code, 5 runs (169 atoms): 192 to 282 s each on 8 vCPUs (AMD EPYC).", "HSE06 relaxation and single point, in our DFT code, 4 runs (169 atoms): 20 to 34 s each on one H200.", "the whole cell's rough r²SCAN force constants, by finite differences, in our DFT code, 5 runs (169 atoms): 189 to 222 s each on one H100.", "the whole cell's rough r²SCAN force constants, by finite differences, in our DFT code, 3 runs (169 atoms): 174 to 209 s each on one H200.", "single points in HSE06, DD-PBE0, HISS, with the search for lower states, in our DFT code, 2 runs (169 atoms): 51 to 53 s each on one H100.", "HSE06 saddle search and single point, in our DFT code (169 atoms): 30 s on one H100.", "HSE06 relaxation and single point, in our DFT code (169 atoms): 32 s on one H100.", "single points in r²SCAN, HSE06, DD-PBE0, HISS, with the search for lower states, in our DFT code, 2 runs (169 atoms): 41 to 52 s each on one H100."]}